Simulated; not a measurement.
{"formula": "HoFeO3", "space_group": "Pnma", "property": "the electronic and static permittivities, Born charges and optical vibrations at Γ", "method": {"name": "the dielectric response, starting from the crystal as relaxed in PBE+U (U = 3.5 eV on Fe)", "program": "our DFT code", "run_in": "PBE+U", "as_run": ["Our DFT code calculated the response to a field and the vibrations at Γ by perturbation theory in PBE+U, for the relaxed crystal, in its magnetic order."], "by_quantity": ["birefringence: PBE+U, of the electrons alone, at long wavelengths; in size", "refractive index: PBE+U, of the electrons alone, at long wavelengths"], "in_general": "Perturbation theory gives the electronic permittivity and, except in most magnets, the Born charges. Where it can't take the ground state's functional, another stands in. Harmonic vibrations give the ions' part. Against measurements, r²SCAN's electronic permittivity was typically 5% off (HSE06's 2%), at worst 31% high or 66% low, and the top frequency 3%. Across 120 crystals, r²SCAN's static permittivity was typically 4% off below 20, and 21% above. Our DFT code gives the electrons' response and force constants. A repeat uses VASP. Our own scripts take slopes where runs give only forces or Berry phases, impose symmetry and sum rules, find the modes, and apply Gonze and Lee's formulas.", "caveats": ["Our PAW files hold the 4f electrons of Ho in the core, as those of a trivalent ion, so its 4f moments and levels are left out unless a method treats that shell by name."]}, "notes": ["Our DFT code calculated the response to a field and the vibrations at Γ by perturbation theory in PBE+U, for the relaxed crystal, in its magnetic order."], "structure": {"cell": {"a": 5.635, "b": 7.692, "c": 5.297}, "sites": [["Ho", "4c", 0.0705, 0.25, 0.4789], ["Fe", "4a", 0, 0, 0], ["O", "4c", 0.4555, 0.25, 0.619], ["O", "8d", 0.1947, 0.5611, 0.6924]], "relaxed_in": "PBE+U (U = 3.5 eV on Fe)", "starting_structure": "a measured one from the Crystallography Open Database"}, "values": {"electronic_permittivity": 6.26, "static_permittivity": 29.0, "refractive_index": 2.502, "birefringence": 0.081, "lowest_optical_vibration_at_Γ_in_cm⁻¹": 69, "highest_vibration_at_Γ_without_the_longitudinal_shift_in_cm⁻¹": 602, "highest_vibration_at_Γ_with_the_longitudinal_shift_in_cm⁻¹": 605}, "notes_on_the_results": {"notes": ["Electronic permittivity ε∞, with the ions held: 6.48 along a, 6.08 along b and 6.22 along c, with a mean of 6.26. Well below the gap and above the vibrations, the mean gives a refractive index of 2.502, and the birefringence is 0.081.", "Born charges in e, as means over directions: Ho +3.84 (principal values +3.56, +3.76 and +4.22), Fe +4.03, O1 −2.63 (principal values −3.21, −2.79 and −1.90), O2 −2.62 (principal values −3.42, −2.34 and −2.10).", "Static permittivity, with the ions free and the cell held: 26.8 along a, 31.6 along b and 28.5 along c, with a mean of 29.0. Of the 22.7 that the ions add to the mean, 4.18 comes from the vibration at 139 cm⁻¹ (kinetic energy 59% O, 25% Ho and 16% Fe), 3.28 from that at 296 cm⁻¹ (50% Fe and 49% O) and 2.72 from that at 220 cm⁻¹ (52% O and 45% Fe). The lowest vibration that adds 0.1 or more is at 106 cm⁻¹ (80% Ho and 18% Fe), and adds 0.15. The polar vibrations' mean frequency, weighted by what each adds and taken over inverse squares, is 204 cm⁻¹.", "Optical vibrations at Γ, without the longitudinal shift, run from 69 to 602 cm⁻¹, and number 57. The lowest one's kinetic energy is 77% Ho and 15% O, and the highest one's 100% O. With the field that a long polar wave brings, the highest frequency in any direction is 605 cm⁻¹, and that vibration's kinetic energy is 82% O and 14% Fe."]}, "run_times": {"this_calculation": ["Our DFT code, PBE+U DFPT Γ-point phonons, permittivity and Born charges with their ground state (20 atoms, 72 k-points, 288-point k-mesh for the field's response in a reduced basis, spin-polarised): 22 min on 16 vCPUs (AMD EPYC)."]}}